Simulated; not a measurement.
{"formula": "Ti3Ir2Si3", "space_group": "Cmcm", "property": "Mössbauer parameters", "of": {"nucleus": "193Ir"}, "method": {"name": "r²SCAN", "program": "dft", "known_error": "These runs use's own PAW data, which differ from the ground state's."}, "notes": ["Spin–orbit coupling is left out, which can move the gradients at and beside Ir. In our tests it moved some heavy elements' by next to nothing, and Bi's in Bi₂Se₃ by over half."], "structure": {"cell": {"a": 3.815, "b": 10.032, "c": 12.389}, "sites": [["Ti", "4c", 0, 0.1477, 0.25], ["Ti", "8f", 0, 0.4329, 0.116], ["Ir", "8f", 0, 0.2751, 0.587], ["Si", "4c", 0, 0.8569, 0.25], ["Si", "8f", 0, 0.1003, 0.0454]], "relaxed_in": "r²SCAN", "starting_structure": "a guess, made by putting other elements into a known structure and scaling its cell"}, "values": {"sites": {"Ir": {"isomer_shift_mm_per_s": 0.52, "quadrupole_splitting_mm_per_s": -0.81, "Vzz_1e21_V_per_m2": -4.83, "asymmetry": 0.71, "Vzz_axis": "at 55° to its shortest bond (to Si)"}}}, "ground_state": {"method": "r²SCAN", "program": "dft", "energy_above_hull_meV_per_atom": 82, "magnetic_order": "none"}, "notes_on_the_results": {"notes": ["The parameters are for atoms at rest. Velocities are for the γ ray of 73 keV. The splitting has the sign of eQVzz, for the ground level's tabulated quadrupole moment Q of +751 mb (Stone, IAEA, INDC(NDS)-0833, 2021).", "By Löwdin's projections in the DFT code, Ir's d orbitals hold 8.11 electrons, and dxy + dx²−y² − (dxz + dyz)/2 − dz² is +0.01, with z along the axis of Vzz. These counts move charge from anions to cations, so they compare only between sites with like neighbours, and to about 0.03 electron. A positive imbalance makes Vzz more positive, but uneven p orbitals, which aren't counted, often outweigh it.", "The isomer shift is against Ir metal, from the density at the nucleus by a straight line that is fitted to the measured shifts of 7 sites. So few sites make the known error itself unsure, and five of them are complex ions, which we calculated in salts of our own choice."]}, "run_times": {"this_property": ["r²SCAN single point with electric field gradients (16 atoms, 882 k-points): 72 s on 4 vCPUs (Intel Xeon).", "r²SCAN single point with electric field gradients on a coarser k-mesh as a check (16 atoms, 450 k-points): 93 s on 4 vCPUs (Intel Xeon).", "r²SCAN single point (16 atoms, 450 k-points): 11 s on 16 vCPUs (AMD EPYC).", "Together these used 14 vCPU-minutes."]}}